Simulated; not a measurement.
{"formula": "ScZrSb", "space_group": "I4/mmm", "property": "relaxed structure and formation energy", "method": {"name": "r²SCAN", "program": "dft", "known_error": "On compounds other than oxides and halides in our tests, it missed measured formation enthalpies by 0.06 eV per atom and volumes by 1.6% on average. Its competing phases and elements may have used one too. Put on one zero, their energies agreed within 0.13 meV per atom in nine of ten, but about one magnetic run in fifty ended in another state."}, "notes": ["A learned potential took the relaxation's first steps, and DFT finished it. No distortion of lower symmetry was looked for, except any that an order of spins or orbitals brings, so the crystal may be unstable against one.", "The values with spin–orbit coupling rest on a further run, with no atom moved. All the others leave it out.", "The hull is built from a list of measured and predicted phases of these elements, in the same method. Most of those were relaxed by a learned potential and then loosely by DFT, which in a few left the potential's cell as it was.", "In our tests the cohesive energies of 22 transition metals missed by 0.4 eV per atom on average, and a compound carries its elements' errors in proportion.", "The states at the Fermi level are averaged over about 0.1 eV."], "structure": {"cell": {"a": 4.169, "c": 15.924}, "sites": [["Sc", "4e", 0, 0, 0.174], ["Zr", "4c", 0, 0.5, 0], ["Sb", "4e", 0, 0, 0.3588]], "relaxed_in": "r²SCAN", "before_relaxation": {"source": "a calculated one from the Alexandria database", "space_group": "I4/mmm", "cell": {"a": 4.175, "c": 15.935}, "sites": [["Sc", "4e", 0, 0, 0.1739], ["Zr", "4c", 0, 0.5, 0], ["Sb", "4e", 0, 0, 0.3587]]}}, "values": {"formation_energy_eV_per_atom": -0.836, "energy_above_hull_meV_per_atom": 7, "cohesive_energy_eV_per_atom": 4.92, "band_gap_eV": 0.0, "states_at_fermi_level_per_eV_per_atom": 1.08, "unenhanced_sommerfeld_coefficient_mJ_per_K2_per_mol_of_atoms": 2.54, "density_g_per_cm3": 6.19, "volume_Å3_per_atom": 23.06, "magnetic_order": "none", "list_of_orders": [{"order": "parallel spins", "energy_meV_per_magnetic_atom": -1.3}, {"order": "no moments", "energy_meV_per_magnetic_atom": 0}], "formation_energy_with_spin_orbit_eV_per_atom": -0.835, "band_gap_with_spin_orbit_eV": 0.0, "states_at_fermi_level_with_spin_orbit_per_eV_per_atom": 1.08, "dimensions_of_bonding": 3, "is_polar": false, "nearest_neighbours_Å": {"Sc–Sb": 2.94, "Zr–Zr": 2.95}, "neighbours": {"Sc": "5 Sb (1 at 2.94 and 4 at 2.99 Å) and 4 Zr at 3.47 Å", "Zr": "4 Zr at 2.95 Å, 4 Sb at 3.07 Å and 4 Sc at 3.47 Å [distorted cuboctahedron]", "Sb": "5 Sc (1 at 2.94 and 4 at 2.99 Å) and 4 Zr at 3.07 Å"}, "shortest_distances_of_other_pairs_Å": {"Sc–Sc": 3.81}, "lowest_mixture_of_other_formulas": [{"formula": "ScZr3Sb2", "space_group": "I4mm", "share_of_atoms": 0.667, "formation_energy_eV_per_atom": -0.79, "structure_is_from": "OQMD"}, {"formula": "Sc2Sb", "space_group": "P4/nmm", "share_of_atoms": 0.333, "formation_energy_eV_per_atom": -0.899, "structure_is_from": "the Materials Project"}], "energy_above_that_mixture_meV_per_atom": -9}, "notes_on_the_results": {"notes": ["The formation energy is relative to hcp Sc (ferromagnetic in r²SCAN, unlike the real metal; the moments lower it by about 40 meV per atom), ω-Zr (lower in r²SCAN than its usual form) and rhombohedral Sb.", "The crystal lies 7 meV per atom above another structure of this formula, one from our own calculations in space group P4/nmm. That structure has a formation energy of −0.843 eV per atom and 23.3 Å³ per atom, and is listed with 6 atoms in its primitive cell. On its own mesh of k-points, that structure's gap is zero in r²SCAN (a full calculation may find another magnetic order, and a gap that differs by about 1 eV).", "The relaxed crystal is itself among the listed phases, one built by analogy with a form of LuZrSb.", "This is the lowest state found from seven collinear starts. The list's distances and energies, per Sc or Zr atom, are from rougher runs with fewer k-points, on the structure relaxed from parallel spins. With the two compared states relaxed and with the full k-points, the lowest of them loses its moments."]}, "run_times": {"relaxation_and_ground_state": ["The learned potential PET-MAD, first guess at the structure, which DFT may not use (6 atoms): 10 s on 4 vCPUs (Intel Xeon).", "r²SCAN single point, 19 runs: from 10 s (6 atoms, 243 k-points, spin-polarised, light settings) to 51 s (6 atoms, 800 k-points, spin-polarised) on 4 vCPUs (AMD EPYC), summing to 7.5 min.", "r²SCAN single point, 2 runs (12 atoms, 144 k-points, spin-polarised, light settings): 17 to 20 s each on 16 vCPUs (AMD EPYC).", "r²SCAN relaxation, 2 runs (6 atoms, 400 k-points, spin-polarised): 15 s (6 steps) and 18 s (5 steps) on 16 vCPUs (AMD EPYC).", "r²SCAN single point with band energies (6 atoms, 400 k-points, bands at 172 k-points): 22 s on 4 vCPUs (AMD EPYC).", "r²SCAN single point with density of states (6 atoms, 147 k-points, 1,176-point k-mesh for the density of states): 14 s on 4 vCPUs (AMD EPYC).", "r²SCAN+SOC single point with density of states (6 atoms, 147 k-points, 1,176-point k-mesh for the density of states): 20 s on 16 vCPUs (AMD EPYC).", "Together these used 57 vCPU-minutes."]}}